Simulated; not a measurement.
{"formula": "Cs2TlV3F12", "space_group": "P-1", "property": "magnetic ground state among collinear orders", "method": {"name": "r²SCAN+U (U = 1 eV on V)", "program": "dft", "known_error": "On oxides and halides with a U in our tests, it told rightly whether a magnet has a net moment or is an antiferromagnet in 158 of 184, missed measured ordered moments by 0.3 μB on average, and gave an order to 10 of 11 that really have none. Its competing phases and elements may have used any of our builds. Put on one zero, their energies agreed within 0.13 meV per atom in nine of ten, but about one magnetic run in fifty ended in another state."}, "notes": ["The moments are spins alone, and a site's is that within a sphere whose radius is about 0.4 of its atom's shortest bond.", "A label such as V1 counts that element's sites, in the structure's order.", "The values with spin–orbit coupling rest on a further run, with no atom moved and the spins started along c. All the others leave it out.", "The crystal's structure is within 0.1 Å of space group C2/m.", "In our tests on five chlorides and bromides, the gap in r²SCAN with a U was up to 1.5 eV too narrow. We have tested no fluoride, whose gap may be several eV too narrow.", "With a U, an order of the d orbitals can distort a crystal far more than it really does."], "caution": "Some of these results are doubtful; see the notes after them.", "values": {"magnetic_order": "ferromagnetic", "kind_of_order_is_decided_in_this_method": false, "net_moment_μB_per_formula_unit": 6.0, "magnetisation_T": 0.23, "site_moments_μB": {"V1": 1.5, "V2": 1.51, "V3": 1.52}, "with_spin_orbit": {"sizes_of_spin_moments_μB": {"V": 1.51}, "net_spin_moment_μB_per_formula_unit": 6.0}, "without_it_on_the_same_k_points": {"sizes_of_spin_moments_μB": {"V": 1.51}, "net_spin_moment_μB_per_formula_unit": 6.0}, "list_of_orders": [{"order": "parallel spins", "energy_meV_per_magnetic_atom": 0}, {"order": "spins opposed in none of the V–V pairs at 3.75 Å and all at 6.68 Å", "energy_meV_per_magnetic_atom": 0.0}, {"order": "spins opposed in 1/3 of the V–V pairs at 3.75 Å and 1/6 at 6.68 Å", "energy_meV_per_magnetic_atom": 1.9}, {"order": "spins opposed in 1/3 of the V–V pairs at 3.75 Å and 1/3 at 6.68 Å", "energy_meV_per_magnetic_atom": 1.9}]}, "structure": {"cell": {"a": 7.486, "b": 7.487, "c": 7.487, "alpha": 62.72, "beta": 60.27, "gamma": 62.75}, "sites": [["Cs", "2i", 0.3681, 0.8485, 0.3719], ["Tl", "1a", 0, 0, 0], ["V", "1c", 0, 0.5, 0], ["V", "1e", 0.5, 0.5, 0], ["V", "1g", 0, 0.5, 0.5], ["F", "2i", 0.0548, 0.2082, 0.5704], ["F", "2i", 0.103, 0.4431, 0.7301], ["F", "2i", 0.1158, 0.2127, 0.1252], ["F", "2i", 0.2804, 0.5551, 0.898], ["F", "2i", 0.297, 0.4763, 0.307], ["F", "2i", 0.4299, 0.7916, 0.9456]], "relaxed_in": "r²SCAN+U (U = 1 eV on V)", "starting_structure": "a calculated one from the Alexandria database"}, "ground_state": {"method": "r²SCAN+U", "program": "dft", "energy_above_hull_meV_per_atom": 0}, "notes_on_the_results": {"notes": ["By their coarse meshes of k-points, the list's energies can be several meV off.", "The crystal's relaxation began in space group R-3m with 18 atoms in the primitive cell, and didn't keep that symmetry.", "The magnetic order is undecided, since an order that lay near or below parallel spins in rougher runs has no final run on this structure. The values are for the lowest that has one. The pairs that F bridges at over 140° are V–F–V at 3.75 Å (141 to 145°).", "This is the lowest state found from nine collinear starts. The list's distances and energies, per V, are from rougher runs with fewer k-points, on the structure to which parallel spins first relaxed. With the two compared states relaxed and with the full k-points, the best other state (spins opposed in 1/3 of the pairs at 3.75 Å and 1/6 at 6.68 Å) lies 1.3 meV per V higher. The list leaves out further states, from +3.6 up.", "Parallel spins gain 9.5 meV per V by a distortion that changes the crystal's symmetry, to which an opposed order led.", "Another order, which lay level with parallel spins in the rougher runs, has no final run on this state's structure. So their lead may be smaller.", "The electrons with a U may settle in several states, and this is the lowest that a search found in this cell. The orbitals with a U have less symmetry than the starting structure, and the atoms were free to follow."]}}